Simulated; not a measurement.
{"formula": "BiMgInCl6", "space_group": "P-31c", "property": "band gap under pressure", "method": {"name": "r²SCAN+rVV10, from cells of slightly less and more volume with the shape and atoms relaxed, at 0 K", "program": "dft", "known_error": "In our tests of r²SCAN on nine mostly stiff crystals without moments, the gap's dE/d ln V was on average 1.0 eV from the measured one and its dE/dP 7 meV per GPa, though a soft crystal's error per GPa can be many times that."}, "notes": ["The slopes leave out spin–orbit coupling, which can change them.", "The remaining notes are on the crystal's structure and ground state.", "Without spin–orbit coupling, the gap in r²SCAN+rVV10 of a compound of Pb, Bi or Po can be far wider than the real one, as it is in PbTe and Bi₂Te₃.", "With spin–orbit coupling a gap in r²SCAN+rVV10 is usually too narrow, so it needn't be nearer the real one than the gap without."], "caution": "Some of these results are doubtful; see the notes after them.", "values": {"gap_slope_with_pressure_meV_per_GPa": null, "gap_slope_with_log_volume_eV": null, "least_direct_gap_slope_with_log_volume_eV": 4.18, "hydrostatic_bulk_modulus_GPa": 16.6}, "structure": {"cell": {"a": 6.814, "c": 13.266}, "sites": [["Bi", "2c", "1/3", "2/3", 0.25], ["Mg", "2d", "2/3", "1/3", 0.25], ["In", "2b", 0, 0, 0], ["Cl", "12i", 0.0231, 0.3834, 0.638]], "relaxed_in": "r²SCAN+rVV10", "starting_structure": "a calculated one from the Alexandria database"}, "ground_state": {"method": "r²SCAN+rVV10", "program": "dft", "energy_above_hull_meV_per_atom": 84, "band_gap_eV": 3.08, "band_gap_with_spin_orbit_eV": 2.13, "magnetic_order": "none"}, "notes_on_the_results": {"notes": ["With 2% less and more volume (steps of 0.02 in ln V), and the shape and atoms relaxed, the pressure changes by +0.35 and −0.31 GPa, which is a bulk modulus of 16.6 GPa. Each 1% of volume changes a by 0.02% and c by 0.96%.", "The r²SCAN+rVV10 gap changes by −100 meV when squeezed and by +112 meV when stretched. Those make no single slope. The squeezed side alone gives a dE/d ln V of 5.02 eV and the stretched side 5.58, and neither counts as a result.", "The least direct gap changes by −82 meV when squeezed and by +86 meV when stretched, so its dE/d ln V is 4.18 eV and its dE/dP is −252.6 meV per GPa."]}, "run_times": {"this_property": ["r²SCAN+rVV10 relaxation in a fixed cell, 5 runs (18 atoms, 75 k-points): from 9 s (1 step) to 18 s (5 steps) on 16 vCPUs, summing to 58 s.", "r²SCAN+rVV10 single point with band energies, 3 runs (18 atoms, 32 k-points, bands at 20 k-points): 5 to 7 s each on 16 vCPUs (AMD EPYC), summing to 17 s.", "Together these used 20 vCPU-minutes."]}}